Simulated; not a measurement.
{"formula": "NbV2Al", "space_group": "P4/mmm", "property": "electric field gradients and quadrupole couplings", "method": {"name": "r²SCAN", "program": "dft", "known_error": "In our tests on 74 crystals, none a known magnet or with a U, 83 quadrupole couplings lay typically 10% from the measured ones, but small ones can be far off, and in four salts with nearly degenerate d orbitals Fe's Mössbauer splittings were mostly 1.6 to 3 times too large."}, "notes": ["The gradients are for atoms at rest. Vzz is the tensor's principal value of largest size. A coupling is the size of eQVzz/h, for the isotope's tabulated quadrupole moment Q (Stone, IAEA, INDC(NDS)-0833, 2021).", "The gradients are those of the magnetic state, whose order, uneven filling of the orbitals or slight distortion can give a site a gradient or an asymmetry that the structure's symmetry forbids. Where it makes a site's atoms differ, the largest is given. An NQR line leaves out the hyperfine field of that order, which would split it.", "The remaining notes are on the crystal's structure and ground state.", "r²SCAN can give a metal moments that are too large, or that the real one lacks, and can choose the wrong order.", "r²SCAN's large moments on V made several metals' volumes over 5% too large in our tests."], "caution": "Some of these results are doubtful; see the notes after them.", "structure": {"cell": {"a": 4.342, "c": 3.293}, "sites": [["Nb", "1a", 0, 0, 0], ["V", "2e", 0, 0.5, 0.5], ["Al", "1c", 0.5, 0.5, 0]], "relaxed_in": "r²SCAN", "starting_structure": "a calculated one from the Alexandria database"}, "values": {"sites": {"Nb": {"Vzz_1e21_V_per_m2": -5.73, "asymmetry": 0.0, "isotope": "93Nb", "quadrupole_coupling_size_MHz": 44.3, "highest_NQR_line_MHz": 7.39}, "V": {"Vzz_1e21_V_per_m2": 2.78, "asymmetry": 0.59, "isotope": "51V", "quadrupole_coupling_size_MHz": 3.5, "highest_NQR_line_MHz": 0.722}, "Al": {"Vzz_1e21_V_per_m2": 1.54, "asymmetry": 0.0, "Vzz_axis": "along c", "isotope": "27Al", "quadrupole_coupling_size_MHz": 5.45, "highest_NQR_line_MHz": 1.64}}}, "ground_state": {"method": "r²SCAN", "program": "dft", "energy_above_hull_meV_per_atom": 76, "magnetic_order": "antiferromagnetic"}, "notes_on_the_results": {"notes": ["By Löwdin's projections, Al's p orbital along the axis of Vzz holds 0.80 electrons, and the two across it 0.94 each on average. These counts move charge from anions to cations, so they compare only between sites with like neighbours, and to about 0.03 electron. In our tests an imbalance of under 0.2 electron followed the gradient poorly.", "At Nb and V, a coarser mesh of k-points may change the gradient by up to a quarter, or by 0.04 × 10²¹ V/m² where it is small.", "The remaining notes are on the crystal's structure and ground state.", "The crystal lies 76 meV per atom above another structure of this formula, one built by analogy with a form of Mn₂NbAl, in space group Fm-3m."]}, "run_times": {"this_property": ["r²SCAN single point with electric field gradients, 2 runs (8 atoms, spin-polarised): 11 s (1,536 k-points) and 21 s (3,136 k-points) on 16 vCPUs (AMD EPYC).", "r²SCAN single point (8 atoms, 720 k-points, spin-polarised): 33 s on 4 vCPUs (AMD EPYC).", "Together these used 11 vCPU-minutes."]}}